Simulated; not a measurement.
{"formula": "FeSeO4", "space_group": "Pmn2_1", "property": "electric field gradients and quadrupole couplings", "method": {"name": "r²SCAN+U (U = 2.5 eV on Fe)", "program": "dft", "known_error": "In our tests on 74 crystals, none a known magnet or with a U, 83 quadrupole couplings lay typically 10% from the measured ones, but small ones can be far off, and in four salts with nearly degenerate d orbitals Fe's Mössbauer splittings were mostly 1.6 to 3 times too large."}, "notes": ["The gradients are for atoms at rest. Vzz is the tensor's principal value of largest size. A coupling is the size of eQVzz/h, for the isotope's tabulated quadrupole moment Q (Stone, IAEA, INDC(NDS)-0833, 2021). A site's number counts its element's sites in the structure's order.", "The gradients are those of the magnetic state, whose order, uneven filling of the orbitals or slight distortion can give a site a gradient or an asymmetry that the structure's symmetry forbids. Where it makes a site's atoms differ, the largest is given. An NQR line leaves out the hyperfine field of that order, which would split it.", "The remaining notes are on the crystal's structure and ground state.", "In our tests on oxides, the gap in r²SCAN with a U missed measured ones by 0.5 eV on average, and was about as often too wide as too narrow.", "r²SCAN+U can choose the wrong magnetic order, or give one to a crystal that really has none."], "caution": "The crystal's structure or ground state is in some doubt; see the notes after the results.", "structure": {"cell": {"a": 6.103, "b": 4.963, "c": 4.833}, "sites": [["Fe", "2a", 0, 0.0682, 0], ["Se", "2a", 0, 0.6575, 0.4422], ["O", "2a", 0, 0.3465, 0.3389], ["O", "2a", 0, 0.6883, 0.7784], ["O", "4b", 0.2102, 0.8287, 0.3045]], "relaxed_in": "r²SCAN+U (U = 2.5 eV on Fe)", "starting_structure": "a calculated one from the Alexandria database"}, "values": {"sites": {"Fe": {"Vzz_1e21_V_per_m2": 17.6, "asymmetry": 0.21}, "Se": {"Vzz_1e21_V_per_m2": -5.68, "asymmetry": 0.03}, "O1": {"Vzz_1e21_V_per_m2": 18.8, "asymmetry": 0.05, "Vzz_axis": "towards a neighbouring Se", "isotope": "17O", "quadrupole_coupling_size_MHz": 11.6, "highest_NQR_line_MHz": 3.49}, "O2": {"Vzz_1e21_V_per_m2": 18.1, "asymmetry": 0.14, "Vzz_axis": "towards a neighbouring Se", "isotope": "17O", "quadrupole_coupling_size_MHz": 11.2, "highest_NQR_line_MHz": 3.35}, "O3": {"Vzz_1e21_V_per_m2": 16.3, "asymmetry": 0.44, "Vzz_axis": "towards a neighbouring Se", "isotope": "17O", "quadrupole_coupling_size_MHz": 10.1, "highest_NQR_line_MHz": 2.92}}}, "ground_state": {"method": "r²SCAN+U", "program": "dft", "energy_above_hull_meV_per_atom": 116, "magnetic_order": "antiferromagnetic"}, "notes_on_the_results": {"notes": ["By Löwdin's projections, O1's p orbital along the axis of Vzz holds 1.37 electrons, and the two across it 1.81 each on average; O2's p orbital along the axis of Vzz holds 1.37 electrons, and the two across it 1.81 each on average; O3's p orbital along the axis of Vzz holds 1.41 electrons, and the two across it 1.82 each on average. These counts move charge from anions to cations, so they compare only between sites with like neighbours, and to about 0.03 electron. In our tests such counts followed large changes of a gradient, but not always those of about 10%.", "The remaining notes are on the crystal's structure and ground state.", "Another structure of this formula, one from the Materials Project in space group Cmcm, lies 40 meV per atom below the crystal.", "The electrons with a U may settle in several states, and this is the lowest that a search found in this cell."]}, "run_times": {"this_property": ["r²SCAN+U single point with electric field gradients (24 atoms, 120 k-points, spin-polarised): 48 s on 16 vCPUs (AMD EPYC).", "r²SCAN+U single point (24 atoms, 120 k-points, spin-polarised): 40 s on 16 vCPUs (AMD EPYC).", "Together these used 23 vCPU-minutes."]}}